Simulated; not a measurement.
{"reaction": "[NbO(C₆H₅O₂)(OH)₂(H₂O)] + C₆H₆O₂ ⇌ [Nb(C₆H₄O₂)(C₆H₅O₂)(OH)₂(H₂O)] + H₂O", "what": "Exchange of hydroxide, oxide or water for C₆H₆O₂, to give Nb(V) with 2 × catecholate, at a net charge of 0", "ligand": {"name": "catecholate", "as_a_neutral_molecule": "C₆H₆O₂", "SMILES_without_its_movable_protons,_and_with_its_donors_numbered": "[O-:1]c1ccccc1[O-:2]"}, "about": "An equilibrium in water at 25 °C and infinite dilution, of the sort that decides what wet etches, cleans and polishes dissolve and keep in solution. A complex here has one central atom, and is given in its lowest form found, with whatever number of bound waters that has. Ions and ligands are crossed to fill series, so many of these species would really precipitate, polymerise or react further, or form too slowly to be seen, and none of that is considered.", "series": ["Exchange of hydroxide, oxide or water for C₆H₆O₂, to give M(V) with 2 × catecholate, at a net charge of 0", "Exchange of hydroxide, oxide or water for L, with a charge of 0, to give Nb(V) with 2 × L, at a net charge of 0", "Exchange of hydroxide, oxide or water for C₆H₆O₂, to give Nb(V) with n × catecholate, at a net charge of 0", "Exchange of hydroxide, oxide or water for C₆H₆O₂, to give Nb(V) with 2 × catecholate, at a net charge of q"], "method": {"solvent": "There are two models of the water, both inside a continuum. The fuller one gives each solute 12 explicit outer waters, beyond any that are bound to its centre. The other has no outer waters. The continuum has no hydrogen bonds, and hydrates small or highly charged ions too weakly, so without outer waters a reaction that neutralises charge is often too favourable by many powers of ten.", "structures": "The learned potential OrbMol-v2, with a cheap continuum and corrections from DFT, searched the number of bound waters, the donors, the protons' places, the shape and the conformation. The lowest forms were then relaxed in B3LYP-D4 by PySCF, in C-PCM water with SMD's radii, with def2-SVP on H to F, def2-TZVP on heavier atoms (less the main groups' f functions), and diffuse functions on N, chalcogens and halogens. They were ranked by their free energy in ωB97M-V, the main method, less 8 kJ/mol for each bound water, which is our estimate of its gain from outer waters. The lowest was given outer waters, as were any close second and any likely form with one or two more bound waters, which may last only among outer ones. The lowest of those was then taken, by that method and the potential's vibrations, or by DFT's own where those were in doubt. It's used in every method. The model with no outer waters uses the form from which that cluster was begun, which needn't be its own lowest. Except under its clusters, a species is described below as it is with no outer waters.", "outer_waters": "The learned potential searched about 250 arrangements of the outer waters on that form, and B3LYP-D4 relaxed the whole of the likeliest cluster in which the solute keeps its protons and ligands. Its vibrations are from one-sided differences of DFT's forces, less the potential's estimate of their anharmonic error. A solute X has the chemical potential of X(H₂O)₁₂, less that of (H₂O)₁₂ at a twelfth of the liquid's concentration. One minimum so stands for the liquid's many arrangements. Bound waters may come off as it relaxes, which leaves more than 12 outer ones, and those further ones are subtracted at water's own chemical potential. The solute's conformation isn't searched again among the waters, so it may keep an inner hydrogen bond that they would really open. A free ligand, or an ion with only water's ligands, usually has the mean of two or three independent searches. Any CCSD(T) value with outer waters is ωB97M-V's, plus what CCSD(T) changes in the reaction without them, in which each proton is for this counted as H₃O⁺ less H₂O. There is none if a species has another form among the waters.", "free_energies": "All methods share the terms for nuclear motion: a rigid rotor with B3LYP-D4's unscaled harmonic vibrations, from differences of its forces, with Grimme's free-rotor entropy for modes under about 100 cm⁻¹. Small imaginary wavenumbers, which waters' nearly free turns often give, count as real. The terms include the spin's multiplicity and the symmetry number, which for a complex and its clusters is that of its donors on the nearest ideal polyhedron, halved if it's chiral and its ligand isn't. A linear complex has the whole molecule's, if that is larger. Other forms, conformers and orbital degeneracy aren't counted. Solutes are at 1 mol/L, and water is the pure liquid.", "stand_ins": "So it searched again, with a closed-shell element standing in for the centre, for the outer waters of [NbO(C₆H₅O₂)(OH)₂(H₂O)], and for the outer waters of [Nb(C₆H₄O₂)(C₆H₅O₂)(OH)₂(H₂O)]. DFT relaxed both results with the real element, and the second was taken if it was clearly lower or a new form.", "energies": "Final energies are single points by PySCF, in the def2-TZVPD basis with density fitting, in SMD's continuum of water at 25 °C, with SMD18's radii for Br and I and at least 2 Å for each metal. Elements past Kr have def2's scalar-relativistic core potentials, and there is no other relativity, no spin–orbit coupling and no counterpoise correction. The second continuum is C-PCM, with 1.2 times the van der Waals radii (1.32 Å for H, and at least 2.4 Å for metals) and no surface tensions. The values in a vacuum are on the same structures. There most ions with two or more negative charges don't bind their last electrons, which only the basis holds in.", "water": "With outer waters, a water molecule's chemical potential is the step from (H₂O)₁₂ to (H₂O)₁₃, by the means of about 16 searches of each. Without them, it's that of one molecule in the continuum, at 55.34 mol/L.", "properties": "Charges, spins and Wiberg's bond orders are of ωB97M-V's orbitals in SMD, in intrinsic atomic orbitals that are built on the free atoms' Hartree–Fock orbitals. The frontier levels are that calculation's too, where the lowest empty one is often a diffuse state, and the dipole is about the centre of mass.", "tests": "Of 464 species that were searched again with twice the starts, 13 came out over 14 kJ/mol lower with outer waters, which is 2.5 powers of ten in a constant, and 13 as much higher. The largest fall was 25 kJ/mol. Of 925 searches of outer waters on ions that had several, 1 ended over 25 kJ/mol above their middle one, or the lower of two. Such a stray is left out, but wouldn't be noticed in a complex with a ligand, which nearly always has only one. In 189 reactions with no outer waters, ωB97M-V/def2-QZVPPD was 2.9 kJ/mol from the main method on average (4.2% of their free energies' mean size). In 189 reactions with no outer waters, ωB97M-V by Psi4 was 0.9 kJ/mol from the main method on average (1.3% of their free energies' mean size).", "runs": "The runs below include those on rival forms, whose warnings needn't apply to the forms that are used."}, "results": [{"model": "with 12 outer waters", "equation": "[NbO(C₆H₅O₂)(OH)₂(H₂O)] + C₆H₆O₂ ⇌ [Nb(C₆H₄O₂)(C₆H₅O₂)(OH)₂(H₂O)] + H₂O", "known_error": "We found too few measured constants of this sort to check it. As a rough guide, this is the check of our binding constants. Against 553 binding constants that were measured, or follow from measured constants, ωB97M-V's values with 12 outer waters were 2.5 powers of ten off on average (50% of their mean size), with a mean error of +1.8.", "scatter": "Independent searches of one solute's outer waters scatter by about 6 kJ/mol, which here is a standard deviation of about 1.5 in the value.", "log₁₀ K of exchange": {"ωB97M-V": 1.1, "PBE0-D3(BJ)": 2.6, "r²SCAN-D4": 2.7}, "agreement": "The 3 methods agree in sign, and span 1.6, or 145% of ωB97M-V's value. They share the structures and the model of the water, whose errors aren't in that spread."}, {"model": "with no outer waters", "equation": "[NbO(C₆H₅O₂)(OH)₂(H₂O)] + C₆H₆O₂ ⇌ [Nb(C₆H₄O₂)(C₆H₅O₂)(OH)₂(H₂O)] + H₂O", "known_error": "We found too few measured constants of this sort to check it. As a rough guide, this is the check of our binding constants. Against 553 binding constants that were measured, or follow from measured constants, ωB97M-V's values with no outer waters were 9.3 powers of ten off on average (185% of their mean size), with a mean error of +9.3.", "log₁₀ K of exchange": {"ωB97M-V": 1.1, "PBE0-D3(BJ)": 2.5, "r²SCAN-D4": 3.6, "LC-ωPBE-D3(BJ)": 0.8}, "agreement": "The 4 methods agree in sign, and span 2.8, or 255% of ωB97M-V's value. They share the structures and the model of the water, whose errors aren't in that spread.", "in_another_continuum": {"ωB97M-V in C-PCM": 2.3}}], "free_energy's_parts_kJ_per_mol": {"ωB97M-V energy in a vacuum": -95.7, "ωB97M-V SMD solvation": 66.0, "B3LYP-D4 nuclear motion, with spin and symmetry": 23.6, "total with no outer waters": -6.1, "ωB97M-V change to the model with outer waters": 0.0, "total with 12 outer waters": -6.0}, "species": [{"species": "[NbO(C₆H₅O₂)(OH)₂(H₂O)]", "spin": "singlet", "coordination_number": 6, "shape": "distorted octahedral", "opposite_each_other": ["H₂O and OH", "O and phenolic OH of C₆H₅O₂"], "bonds_to_the_centre": [{"donor": "phenolic O of C₆H₅O₂", "B3LYP-D4_lengths_Å": [2.006], "ωB97M-V_bond_orders": [0.66]}, {"donor": "phenolic OH of C₆H₅O₂", "B3LYP-D4_lengths_Å": [2.474], "ωB97M-V_bond_orders": [0.15]}, {"donor": "O", "B3LYP-D4_lengths_Å": [1.736], "ωB97M-V_bond_orders": [1.81]}, {"donor": "OH", "B3LYP-D4_lengths_Å": [1.948, 1.951], "ωB97M-V_bond_orders": [0.84, 0.82]}, {"donor": "H₂O", "B3LYP-D4_lengths_Å": [2.292], "ωB97M-V_bond_orders": [0.27]}], "ωB97M-V_charges_e": {"Nb": 1.8, "C₆H₅O₂": -0.42, "OH, on average": -0.43, "O": -0.7, "H₂O": 0.17}, "the_ligands'_movable_protons_are_on": {"phenolic O, bound to the centre": 1}, "most_positive_proton": {"on": "O", "ωB97M-V_charge_e": 0.44, "B3LYP-D4_bond_length_Å": 0.971}, "ωB97M-V_levels_eV": {"highest filled": -8.318, "lowest empty": 0.67}, "ωB97M-V_dipole_D": 15.0, "ωB97M-V_SMD_solvation_energy_kJ_per_mol": -165.6, "B3LYP-D4_zero_point_energy_kJ_per_mol": 398.5, "symmetry_number": 0.5, "searched": {"relaxations by the learned potential": 528, "constitutions ranked by DFT": 75, "forms that DFT began to relax": 12}, "other_forms": [{"form": "[Nb(C₆H₄O₂)(OH)₃(H₂O)]", "spin": "singlet", "shape": "octahedral", "donors": {"phenolic O of C₆H₄O₂": 2, "OH": 3, "H₂O": 1}, "free_energy_above_it_with_no_outer_waters_kJ_per_mol": {"ωB97M-V": -7.1, "PBE0-D3(BJ)": -11.8, "r²SCAN-D4": -19.5, "LC-ωPBE-D3(BJ)": -5.6}}, {"form": "[NbO(C₆H₅O₂)(OH)₂(H₂O)₂]", "spin": "singlet", "shape": "octahedral", "donors": {"phenolic O of C₆H₅O₂": 1, "O": 1, "OH": 2, "H₂O": 2}, "the_ligands'_movable_protons_are_on": {"phenolic O": 1}, "free_energy_above_it_with_no_outer_waters_kJ_per_mol": {"ωB97M-V": 8.8, "PBE0-D3(BJ)": 10.3, "r²SCAN-D4": 8.9, "LC-ωPBE-D3(BJ)": 12.2}}], "forms_compared_with_outer_waters": {"about": "Each is from its own search, and as DFT left it. Their free energies are by ωB97M-V and the learned potential's vibrations, and are unsure by about 10 kJ/mol. ", "forms": [{"form": "[NbO(C₆H₅O₂)(OH)₂(H₂O)]", "spin": "singlet", "shape": "octahedral", "donors": {"phenolic OH of C₆H₅O₂": 1, "phenolic O of C₆H₅O₂": 1, "OH": 2, "O": 1, "H₂O": 1}, "the_ligands'_movable_protons_are_on": {"phenolic O, bound to the centre": 1}, "free_energy_kJ_per_mol": 0}, {"form": "[Nb(C₆H₄O₂)(OH)₃(H₂O)]", "spin": "singlet", "shape": "octahedral", "donors": {"phenolic O of C₆H₄O₂": 2, "OH": 3, "H₂O": 1}, "free_energy_kJ_per_mol": 6}, {"form": "[NbO(C₆H₅O₂)(OH)₂(H₂O)₂]", "spin": "singlet", "shape": "octahedral", "donors": {"phenolic O of C₆H₅O₂": 1, "O": 1, "OH": 2, "H₂O": 2}, "the_ligands'_movable_protons_are_on": {"phenolic O": 1}, "free_energy_kJ_per_mol": 21}]}, "its_clusters_with_outer_waters": [{"hydrogen_bonds_given_to_the_outer_waters": 5, "hydrogen_bonds_taken_from_them": 5, "ωB97M-V_charge_on_them_e": 0.18, "B3LYP-D4_bonds_to_the_centre_Å": {"phenolic O of C₆H₅O₂": [2.035], "phenolic OH of C₆H₅O₂": [2.388], "O": [1.757], "OH": [1.927, 1.949], "H₂O": [2.25]}, "ωB97M-V_chemical_potential_less_that_with_no_outer_waters_kJ_per_mol": -25.2}]}, {"species": "C₆H₆O₂", "spin": "singlet", "the_ligands'_movable_protons_are_on": {"phenolic O": 2}, "most_positive_proton": {"on": "O", "ωB97M-V_charge_e": 0.426, "B3LYP-D4_bond_length_Å": 0.97}, "ωB97M-V_most_negative_donor's_charge_e": -0.57, "ωB97M-V_levels_eV": {"highest filled": -8.312, "lowest empty": 1.026}, "ωB97M-V_dipole_D": 3.54, "ωB97M-V_SMD_solvation_energy_kJ_per_mol": -33.1, "B3LYP-D4_zero_point_energy_kJ_per_mol": 284.4, "symmetry_number": 1, "searched": {"relaxations by the learned potential": 132, "constitutions ranked by DFT": 1, "forms that DFT began to relax": 2}, "its_clusters_with_outer_waters": [{"hydrogen_bonds_given_to_the_outer_waters": 2, "hydrogen_bonds_taken_from_them": 3, "ωB97M-V_charge_on_them_e": 0.05, "ωB97M-V_chemical_potential_less_that_with_no_outer_waters_kJ_per_mol": 5.6}, {"hydrogen_bonds_given_to_the_outer_waters": 2, "hydrogen_bonds_taken_from_them": 3, "ωB97M-V_charge_on_them_e": 0.03, "ωB97M-V_chemical_potential_less_that_with_no_outer_waters_kJ_per_mol": 10.7}, {"hydrogen_bonds_given_to_the_outer_waters": 2, "hydrogen_bonds_taken_from_them": 3, "ωB97M-V_charge_on_them_e": 0.04, "ωB97M-V_chemical_potential_less_that_with_no_outer_waters_kJ_per_mol": 4.7}]}, {"species": "[Nb(C₆H₄O₂)(C₆H₅O₂)(OH)₂(H₂O)]", "spin": "singlet", "coordination_number": 6, "shape": "distorted octahedral", "opposite_each_other": ["H₂O and OH", "OH and phenolic O of C₆H₄O₂", "phenolic O of C₆H₄O₂ and phenolic O of C₆H₅O₂"], "bonds_to_the_centre": [{"donor": "phenolic O of C₆H₅O₂", "B3LYP-D4_lengths_Å": [1.924], "ωB97M-V_bond_orders": [0.85]}, {"donor": "phenolic O of C₆H₄O₂", "B3LYP-D4_lengths_Å": [1.995, 2.032], "ωB97M-V_bond_orders": [0.75, 0.67]}, {"donor": "OH", "B3LYP-D4_lengths_Å": [1.911, 1.924], "ωB97M-V_bond_orders": [0.95, 0.92]}, {"donor": "H₂O", "B3LYP-D4_lengths_Å": [2.329], "ωB97M-V_bond_orders": [0.25]}], "ωB97M-V_charges_e": {"Nb": 1.88, "C₆H₄O₂": -0.97, "C₆H₅O₂": -0.32, "OH, on average": -0.35, "H₂O": 0.1}, "the_ligands'_movable_protons_are_on": {"phenolic O": 1}, "most_positive_proton": {"on": "O", "ωB97M-V_charge_e": 0.43, "B3LYP-D4_bond_length_Å": 0.971}, "ωB97M-V_levels_eV": {"highest filled": -8.078, "lowest empty": 0.27}, "ωB97M-V_dipole_D": 7.54, "ωB97M-V_SMD_solvation_energy_kJ_per_mol": -101.8, "B3LYP-D4_zero_point_energy_kJ_per_mol": 622.4, "symmetry_number": 0.5, "searched": {"relaxations by the learned potential": 264, "constitutions ranked by DFT": 32, "forms that DFT began to relax": 9}, "other_forms": [{"form": "[NbO(C₆H₅O₂)₂(OH)(H₂O)]", "spin": "singlet", "shape": "octahedral", "donors": {"phenolic O of C₆H₅O₂": 2, "phenolic OH of C₆H₅O₂": 1, "O": 1, "H₂O": 1, "OH": 1}, "the_ligands'_movable_protons_are_on": {"phenolic O, bound to the centre": 1, "phenolic O": 1}, "free_energy_above_it_with_no_outer_waters_kJ_per_mol": {"ωB97M-V": 6.6, "PBE0-D3(BJ)": 13.4, "r²SCAN-D4": 21.0, "LC-ωPBE-D3(BJ)": 3.2}}, {"form": "[Nb(C₆H₄O₂)₂(OH)(H₂O)₂]", "spin": "singlet", "shape": "pentagonal bipyramidal", "donors": {"phenolic O of C₆H₄O₂": 4, "H₂O": 2, "OH": 1}, "free_energy_above_it_with_no_outer_waters_kJ_per_mol": {"ωB97M-V": 6.8, "PBE0-D3(BJ)": 12.1, "r²SCAN-D4": 2.9, "LC-ωPBE-D3(BJ)": 11.2}}], "B3LYP-D4_harmonic_wavenumbers_cm⁻¹": "16 26 58 60 87 106 116 150 168 171 196 204 215 228 252 262 267 291 302 330 346 361 372 389 404 459 466 484 497 516 546 574 578 578 581 607 629 642 649 666 673 756 760 768 769 813 837 877 881 883 906 914 955 966 999 1009 1031 1054 1107 1110 1146 1149 1174 1221 1253 1282 1288 1301 1308 1375 1378 1483 1484 1498 1532 1607 1632 1636 1643 1650 3179 3180 3188 3189 3196 3198 3202 3206 3428 3762 3780 3787 3805", "B3LYP-D4_atoms_Å": "Nb 0.000 0.000 0.000; O -0.976 1.334 1.117; C -0.316 2.411 1.596; C -0.855 3.405 2.411; C -0.020 4.456 2.820; C 1.322 4.501 2.422; C 1.866 3.498 1.605; C 1.038 2.455 1.191; O 1.393 1.422 0.406; H -1.903 3.356 2.715; H -0.425 5.246 3.458; H 1.958 5.327 2.752; H 2.912 3.524 1.290; O 1.496 -1.030 -0.635; C 2.842 -1.125 -0.646; C 3.596 -0.502 -1.648; C 4.989 -0.617 -1.659; C 5.635 -1.355 -0.663; C 4.890 -1.976 0.346; C 3.499 -1.863 0.360; O 2.720 -2.447 1.325; H 3.067 0.068 -2.416; H 5.566 -0.127 -2.447; H 6.723 -1.450 -0.663; H 5.382 -2.554 1.134; O -1.355 -1.331 0.309; O 0.683 -0.794 2.080; O -0.601 0.609 -1.709; H -0.970 1.489 -1.889; H 0.996 -0.113 2.697; H 1.433 -1.427 1.973; H 3.270 -2.911 1.977; H -1.677 -1.689 1.150", "forms_compared_with_outer_waters": {"about": "Each is from its own search, and as DFT left it. Their free energies are by ωB97M-V and the learned potential's vibrations, and are unsure by about 10 kJ/mol. ", "forms": [{"form": "[Nb(C₆H₄O₂)(C₆H₅O₂)(OH)₂(H₂O)]", "spin": "singlet", "shape": "octahedral", "donors": {"phenolic O of C₆H₄O₂": 2, "phenolic O of C₆H₅O₂": 1, "OH": 2, "H₂O": 1}, "the_ligands'_movable_protons_are_on": {"phenolic O": 1}, "free_energy_kJ_per_mol": 0}, {"form": "[NbO(C₆H₅O₂)₂(OH)(H₂O)]", "spin": "singlet", "shape": "octahedral", "donors": {"phenolic O of C₆H₅O₂": 2, "phenolic OH of C₆H₅O₂": 1, "O": 1, "H₂O": 1, "OH": 1}, "the_ligands'_movable_protons_are_on": {"phenolic O, bound to the centre": 1, "phenolic O": 1}, "free_energy_kJ_per_mol": 16}]}, "its_clusters_with_outer_waters": [{"hydrogen_bonds_given_to_the_outer_waters": 4, "hydrogen_bonds_taken_from_them": 4, "ωB97M-V_charge_on_them_e": 0.21, "B3LYP-D4_bonds_to_the_centre_Å": {"phenolic O of C₆H₅O₂": [1.912], "phenolic O of C₆H₄O₂": [2.027, 2.075], "OH": [1.888, 1.919], "H₂O": [2.251]}, "ωB97M-V_chemical_potential_less_that_with_no_outer_waters_kJ_per_mol": -27.2}], "the_first_cluster's_B3LYP-D4_atoms_Å": "Nb 0.000 0.000 0.000; O -1.240 0.792 1.394; C -0.715 1.573 2.367; C -1.440 2.142 3.412; C -0.755 2.908 4.369; C 0.629 3.094 4.272; C 1.360 2.514 3.223; C 0.683 1.749 2.272; O 1.252 1.102 1.234; H -2.519 1.984 3.474; H -1.310 3.361 5.194; H 1.151 3.693 5.022; H 2.441 2.648 3.146; O 1.571 -0.803 -0.736; C 2.871 -1.159 -0.686; C 3.826 -0.422 -1.397; C 5.178 -0.768 -1.336; C 5.581 -1.856 -0.556; C 4.634 -2.603 0.154; C 3.276 -2.268 0.094; O 2.325 -2.970 0.766; H 3.485 0.430 -1.990; H 5.914 -0.183 -1.892; H 6.636 -2.133 -0.496; H 4.939 -3.457 0.762; O -1.418 -1.157 -0.576; O 0.251 -1.540 1.622; O -0.275 1.335 -1.306; H -1.084 1.930 -1.348; H 0.273 -1.270 2.577; H 1.040 -2.108 1.446; H 2.717 -3.597 1.466; H -1.789 -1.961 -0.101; O 4.386 -3.027 4.520; H 4.378 -3.421 5.406; H 3.885 -2.180 4.610; O -2.906 -1.139 2.580; H -2.339 -0.462 2.147; H -2.641 -1.118 3.511; O 3.115 -4.559 2.641; H 2.246 -4.827 3.021; H 3.564 -4.029 3.346; O -3.775 0.275 -0.972; H -2.957 -0.261 -0.837; H -4.254 0.205 -0.132; O 2.976 -0.658 4.562; H 3.257 -0.035 5.249; H 3.271 -0.257 3.696; O -2.409 -3.209 0.774; H -1.601 -3.763 0.900; H -2.521 -2.662 1.582; O 0.309 -0.942 4.248; H -0.132 -0.096 4.424; H 1.273 -0.798 4.439; O 0.568 -5.246 3.446; H -0.006 -4.568 3.894; H 0.380 -6.090 3.884; O 3.715 0.327 2.181; H 4.078 -0.403 1.657; H 2.869 0.570 1.734; O -0.124 -4.773 0.804; H 0.118 -5.018 1.727; H 0.607 -4.201 0.512; O -1.032 -3.330 4.498; H -1.745 -3.238 3.846; H -0.554 -2.468 4.462; O -2.554 2.688 -1.371; H -2.652 3.250 -0.587; H -3.099 1.881 -1.183"}], "run_times": ["a search by a learned potential (OrbMol-v2, with a cheap continuum), with single points by B3LYP-D4 in C-PCM water in PySCF, 3 runs (3 to 28 atoms): 18 to 684 s each on 8 vCPUs (AMD EPYC).", "relaxation of the likeliest forms by B3LYP-D4 in C-PCM water, in PySCF, 3 runs (25 atoms): 178 to 1,062 s each on 8 vCPUs (AMD EPYC).", "a search by a learned potential (OrbMol-v2, with a cheap continuum), with single points and forces by B3LYP-D4 in C-PCM water in PySCF, 2 runs (28 atoms): 652 to 1,533 s each on 8 vCPUs (AMD EPYC, Intel Xeon).", "relaxation of the likeliest forms by B3LYP-D4 in C-PCM water, in PySCF, 2 runs (3 to 14 atoms): 17 to 51 s each on 4 vCPUs (AMD EPYC).", "vibrations by B3LYP-D4 in C-PCM water, in PySCF, 2 runs (3 to 14 atoms): 5 to 352 s each on 4 vCPUs (AMD EPYC).", "def2-TZVPD single points in PySCF, in four functionals in SMD water, and in ωB97M-V also in C-PCM and a vacuum, 7 runs (3 to 22 atoms): 11 to 1,058 s each on 4 vCPUs (AMD EPYC, Intel Xeon).", "def2-TZVPD single points in PySCF, in four functionals in SMD water, and in ωB97M-V also in C-PCM and a vacuum, 3 runs (25 atoms): 676 to 690 s each on 8 vCPUs (AMD EPYC, Intel Xeon).", "vibrations by B3LYP-D4 in C-PCM water, in PySCF, 3 runs (22 to 25 atoms): 579 to 1,095 s each on 16 vCPUs (AMD EPYC).", "a search for forms with more bound waters by a learned potential (OrbMol-v2, with a cheap continuum), with single points by B3LYP-D4 in C-PCM water in PySCF (25 atoms): 83 s on 8 vCPUs (AMD EPYC).", "a search of outer waters by a learned potential (OrbMol-v2, with a cheap continuum), 8 runs (50 to 69 atoms): 992 to 1,377 s each on 32 vCPUs (AMD EPYC, Intel Xeon).", "relaxation with outer waters by B3LYP-D4 in C-PCM water, in PySCF, 7 runs (50 to 58 atoms): 470 to 1,460 s each on 16 vCPUs (AMD EPYC, Intel Xeon).", "a search of outer waters by a learned potential (OrbMol-v2, with a cheap continuum), with a closed-shell stand-in for the centre, 5 runs (58 to 69 atoms): 1,552 to 2,511 s each on 32 vCPUs (AMD EPYC).", "def2-TZVPD single points in PySCF, in three functionals in SMD water, 3 runs (58 to 61 atoms): 1,536 to 2,186 s each on 32 vCPUs (AMD EPYC, Intel Xeon).", "relaxation with outer waters by B3LYP-D4 in C-PCM water, in PySCF, 6 runs (61 to 69 atoms): 774 to 1,671 s each on 32 vCPUs (AMD EPYC, Intel Xeon).", "vibrations with outer waters by B3LYP-D4 in C-PCM water, in PySCF, 14 runs (50 to 69 atoms): 1,084 to 5,737 s each on 32 vCPUs (AMD EPYC, Intel Xeon).", "def2-TZVPD single points in PySCF, in three functionals in SMD water, 3 runs (50 atoms): 753 to 996 s each on 16 vCPUs (AMD EPYC, Intel Xeon).", "a search by a learned potential (OrbMol-v2, with a cheap continuum), with single points and forces by B3LYP-D4 in C-PCM water in PySCF (39 atoms): 1,464 s on 16 vCPUs (AMD EPYC).", "relaxation of the likeliest forms by B3LYP-D4 in C-PCM water, in PySCF (36 atoms): 1,507 s on 16 vCPUs (AMD EPYC).", "def2-TZVPD single points in PySCF, in four functionals in SMD water, and in ωB97M-V also in C-PCM and a vacuum, 4 runs (33 to 36 atoms): 946 to 1,261 s each on 16 vCPUs (AMD EPYC).", "vibrations by B3LYP-D4 in C-PCM water, in PySCF, 3 runs (33 atoms): 1,072 to 1,476 s each on 32 vCPUs (AMD EPYC).", "a search for forms with more bound waters by a learned potential (OrbMol-v2, with a cheap continuum), with single points by B3LYP-D4 in C-PCM water in PySCF (36 atoms): 156 s on 16 vCPUs (AMD EPYC).", "def2-TZVPD single points in PySCF, in three functionals in SMD water, 2 runs (69 atoms): 1,915 to 2,037 s each on 60 vCPUs (AMD EPYC, Intel Xeon)."]}